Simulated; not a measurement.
{"step": "Al(Me-amd)(CH3)* → Al(CH3)* + Me-amd*", "abbreviations": {"Me-amd": "N,N'-dimethylacetamidinate, C4H9N2"}, "face": "Al₃Sc(111)", "about": "Part of a network of reactions for the thermal atomic layer deposition of Al3Sc on itself. The slab was cut from the crystal at rev-vdW-DF2's lattice (a = 4.094 Å), and is 7.3 Å thick, with its lowest 50% of atoms held and Al and Sc outermost. In rev-vdW-DF2 it had the lowest surface energy of 9 endings of 5 low-index faces that aren't polar, each in its smallest cell, at chemical potentials midway between those of the film's equilibria with its two neighbouring solids. In rev-vdW-DF2's tests of this slab with Cl, CO and an adatom, a finer k-mesh than the energies' moved an energy of adsorption by up to 0.03 eV (2.3%), a wider cell (where the site was the same) by 0.04 eV (2.8%), and more held layers by 0.11 eV (7.6%), where the percentages are of those energies' mean size.", "method": "Plane-wave PAW DFT in our DFT code. rev-vdW-DF2 made the structures and vibrations, from starts that learned potentials proposed, and r²SCAN+rVV10, optB88-vdW and RPBE are single points on those structures. optB88-vdW is close kin to rev-vdW-DF2, so their agreement shows little, and RPBE has no dispersion, so it binds large fragments too weakly. A star marks what is adsorbed. Each fragment is alone in its cell on a clean face, where a film that grows is crowded and rough. Energies are electronic, with no zero-point energy unless they say so. The slab is Al48Sc16, with its lowest 32 atoms held, in a cell of 1.16 nm² by 25 Å, with a dipole correction. Its k-mesh is 2×2 shifted for structures and 3×3 shifted for energies, which are extrapolated from a Gaussian smearing of 0.2 eV. Each energy had a search for lower electronic states. rev-vdW-DF2's also tested for a magnet, and the other methods have spin only where it found one. Wavenumbers are with the slab held still, so by the reduced mass the stretch of a bond to one of its atoms is too low, by up to about half where that atom is much the lighter. Reactants and products are each at their lowest found, and apart, from runs that aren't among those timed here. Atoms count as bonded within 1.22 times the sum of their covalent radii plus 0.1 Å, and hollows of different stacking aren't told apart.", "search": "The learned potential PET-MAD began 32 scans, and refined the lowest, which it also tried at 24 other places. Another learned potential climbed from 32 copies of the lowest tops. DFT tried 3 of the lowest paths, and a lower one may exist. Moves between sites and conformers are taken to be faster than the step. One calculator jumped between all these structures, which is the likely cause of any warning on its trajectory's energy.", "known_errors": ["Against 15 barriers of small molecules on Ru, Rh, Ir and NiAl, derived from measurements (three are those of functionals that match molecular beams, one of them RPBE), the mean absolute error was 0.41 eV (46% of the mean size) in rev-vdW-DF2, 0.50 (55%) in r²SCAN+rVV10, 0.35 (39%) in optB88-vdW and 0.16 (18%) in RPBE. On average rev-vdW-DF2 put the 7 from the gas 0.56 eV (77%) too low, the 5 splittings on the surface 0.29 eV (31%) too low and the 3 recombinations 0.28 eV (22%) too high. In rev-vdW-DF2, 29 differences between them of over 0.2 eV (0.87 on average) were 58% off, and 86% had the right sign. So rev-vdW-DF2 missed our pass mark (0.2 eV and 25%, with differences under 50% off and 85% right in sign). RPBE met it. Trends between faces are barely tested. No measured case had a halogen, a precursor or a large ligand, or was on Mo or a silicide.", "In all 26 whole reactions that were checked against tabulated enthalpies (of metal halides, carbonyls and RuO₄), all four methods put the way from the gaseous precursor to the film too far uphill, by a mean 1.6 to 1.9 eV a molecule (47% to 57% of the mean size). Their spread doesn't show this error, and how it's shared among the steps is unknown.", "A random 162 steps were searched again on PET-MAD alone, about three times as hard and from another seed. In rev-vdW-DF2 its top was over 0.1 eV lower (about 14% of a typical barrier) in 24, and that much higher in 11. Only 10 of the lower ones were converged saddles that lead to the products, and those were at most 0.5 eV lower.", "As a test of the program alone, VASP made r²SCAN+rVV10 single points on the same structures for 1099 steps of smaller fragments without spin. Its barriers differed from our DFT code's by a mean 0.004 eV (0.6% of their mean size), and by at most 0.03."], "outcome": "The top is a saddle that was converged on DFT's forces, with a negative curvature along its mode. DFT relaxations from its two sides gave the structures before and after it. Those could stop at 0.05 eV/Å, so either may be a shelf and no true minimum. It's the highest point of a path of several stages, not all of which DFT followed. The reactants are still whole on both sides of this saddle, so it only changes how they're bound. A further search went on from there towards the products, and its top lies 0.04 eV lower in rev-vdW-DF2.", "top_above_the_reactants_eV": {"rev-vdW-DF2": 0.36, "r²SCAN+rVV10": 0.42, "optB88-vdW": 0.37, "RPBE": 0.49, "range": "0.13 eV, 32% of their mean size (0.06 eV without RPBE)"}, "reaction_energy_eV": {"rev-vdW-DF2": 0.0, "r²SCAN+rVV10": -0.08, "optB88-vdW": 0.0, "RPBE": 0.41, "range": "0.49 eV, 400% of their mean size (0.08 eV without RPBE)", "signs": "differ, but only by RPBE's"}, "rates": {"about": "By transition-state theory, at kT/h over the highest in free energy of the top and the two sides, with no tunnelling, diffusion or count of equivalent paths. Where two fragments meet, a constant is per site, and is to be multiplied by both coverages. The adsorbate's atoms vibrate harmonically on a rigid slab, with imaginary modes and those under 50 cm⁻¹ raised to that, which understates the entropy of what is loosely bound.", "°C": [200, 300, 400], "forward": {"rev-vdW-DF2_zero_point_change_to_the_top_eV": 0.0, "rev-vdW-DF2_prefactor_over_the_top_at_300_°C_per_s": "7.8e+11", "log10_rate_constant_per_s": {"rev-vdW-DF2": [8.1, 8.7, 9.2], "r²SCAN+rVV10": [7.4, 8.2, 8.8], "optB88-vdW": [8.0, 8.7, 9.1], "RPBE": [6.7, 7.6, 8.2], "range": [1.4, 1.1, 1.0], "range_without_RPBE": [0.7, 0.5, 0.4]}}, "backward": {"rev-vdW-DF2_zero_point_change_to_the_top_eV": 0.04, "rev-vdW-DF2_prefactor_over_the_top_at_300_°C_per_s": "1.2e+13", "log10_rate_constant_per_s": {"rev-vdW-DF2": [8.7, 9.5, 10.1], "r²SCAN+rVV10": [7.3, 8.3, 9.0], "optB88-vdW": [8.7, 9.5, 10.0], "RPBE": [11.8, 12.0, 12.2], "range": [4.5, 3.7, 3.2], "range_without_RPBE": [1.4, 1.2, 1.1]}}}, "in_rev-vdW-DF2": {"apart": {"Al(Me-amd)(CH3)*": "Al to 2 Al and 1 Sc; N to 1 Sc", "Al(CH3)*": "Al to 3 Al", "Me-amd*": "N to 1 Al and 1 Sc (×2); C to 1 Al and 1 Sc"}, "along_the_path": {"before": {"eV_against_the_top_on_the_structures_mesh": -0.3, "parting_Al1–N10_Å": 1.99, "bonded": "Al to 2 Al and 1 Sc; N to 1 Sc"}, "top": {"eV_against_the_top_on_the_structures_mesh": 0.0, "parting_Al1–N10_Å": 2.0, "bonded": "Al to 2 Al and 1 Sc; N to 1 Sc; N to 1 Al"}, "after": {"eV_against_the_top_on_the_structures_mesh": -0.2, "parting_Al1–N10_Å": 2.05, "bonded": "Al to 2 Al and 1 Sc; N to 1 Sc; N to 1 Al"}}, "at_the_top": {"bonds_to_the_slab_Å": {"Al1–Al(s)": [2.55, 3.06], "Al1–Sc(s)": [2.87], "N10–Sc(s)": [2.53], "N16–Al(s)": [2.16]}, "own_bonds_Å": {"Al1–C2": 1.97, "Al1–N10": 2.0, "C6–N10": 1.47, "Al1–C11": 2.5, "N10–C11": 1.35, "C11–C12": 1.5, "Al1–N16": 2.37, "C11–N16": 1.35, "N16–C17": 1.47}, "bader_charge_e": -0.58, "bader_charges_e": {"Al1": 1.14, "C2": -0.7, "C6": 0.31, "N10": -1.38, "C11": 0.94, "C12": 0.01, "N16": -1.36, "C17": 0.3}, "work_function_eV": {"clean": 4.43, "with_it": 3.3}, "d_band_centre_of_the_bonded_atoms_when_clean_eV": 1.95, "largest_move_of_a_slab_atom_Å": 0.25, "wavenumbers_cm-1": "116i 57 59 68 75 84 107 116 122 151 180 204 211 239 259 286 301 365 392 519 537 568 623 634 661 788 927 997 1018 1083 1093 1110 1127 1144 1167 1339 1352 1370 1394 1401 1404 1406 1424 1434 1438 1443 1453 1467 2897 2902 2922 2941 2961 2963 2986 2993 3010 3012 3013 3052", "structure_Å": "Al1 0.00 0.00 2.07; C2 0.88 -0.34 3.80; H3 1.81 -0.91 3.66; H4 0.23 -0.93 4.47; H5 1.13 0.60 4.31; C6 -1.35 2.61 3.08; H7 -2.23 3.25 2.89; H8 -0.47 3.14 2.68; H9 -1.23 2.47 4.16; N10 -1.47 1.32 2.38; C11 -2.33 0.41 2.88; C12 -3.30 0.74 3.97; H13 -4.14 0.05 3.97; H14 -3.67 1.77 3.85; H15 -2.81 0.68 4.96; N16 -2.20 -0.83 2.37; C17 -2.76 -1.95 3.14; H18 -2.47 -1.89 4.21; H19 -3.86 -1.99 3.07; H20 -2.36 -2.88 2.72; Sc(s) -1.12 1.49 -0.12; Al(s) 1.78 1.51 0.09; Al(s) 0.36 -1.07 -0.21; Al(s) -2.58 -1.04 0.25"}}, "run_times": ["a search for a fragment's poses with the learned potential PET-MAD (84 atoms): 1,085 s on 16 vCPUs (AMD EPYC).", "a search for a step's saddles with the learned potential PET-MAD, 2 runs (84 atoms): 1,232 to 2,766 s each on 16 vCPUs (AMD EPYC).", "rev-vdW-DF2 search for a saddle and its ends in our DFT code, with the learned potential PET-MAD choosing the steps, 3 runs (84 atoms): 529 to 660 s each on 16 vCPUs (AMD EPYC).", "rev-vdW-DF2 relaxation of a slab in our DFT code (64 atoms): 17 s on 16 vCPUs (AMD EPYC).", "rev-vdW-DF2 single point on a slab in our DFT code, with a search for lower electronic states, 3 runs (64 to 84 atoms): 14 to 195 s each on 16 vCPUs (AMD EPYC).", "r²SCAN+rVV10 single point on a slab in our DFT code, with a search for lower electronic states, 2 runs (64 to 84 atoms): 59 to 112 s each on 16 vCPUs (AMD EPYC).", "optB88-vdW single point on a slab in our DFT code, with a search for lower electronic states, 2 runs (64 to 84 atoms): 23 to 34 s each on 16 vCPUs (AMD EPYC).", "RPBE single point on a slab in our DFT code, with a search for lower electronic states, 2 runs (64 to 84 atoms): 12 to 36 s each on 16 vCPUs (AMD EPYC).", "searches for saddles and their ends with a learned potential, and not DFT (84 atoms): 29 s on one shared H100.", "rev-vdW-DF2 force constants of an adsorbate by finite differences in our DFT code, 4 runs (84 atoms): 400 to 547 s each on 16 vCPUs (AMD EPYC)."]}